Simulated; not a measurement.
{"formula": "Ti20Se19", "space_group": "P1", "property": "relaxed structure and formation energy", "method": {"name": "r²SCAN", "program": "dft", "known_error": "On compounds other than oxides and halides in our tests, it missed measured formation enthalpies by 0.06 eV per atom and volumes by 1.6% on average. Its competing phases and elements may have used any of our builds. Put on one zero, their energies agreed within 0.13 meV per atom in nine of ten, but about one magnetic run in fifty ended in another state."}, "notes": ["A learned potential took the relaxation's first steps, and DFT finished it. No distortion of lower symmetry was looked for, except any that an order of spins or orbitals brings, so the crystal may be unstable against one.", "The hull is built from a list of measured and predicted phases of these elements, in the same method. Most of those were relaxed by a learned potential and then loosely by DFT, which in a few left the potential's cell as it was.", "In our tests the cohesive energies of 22 transition metals missed by 0.4 eV per atom on average, and a compound carries its elements' errors in proportion.", "The states at the Fermi level are averaged over about 0.1 eV.", "A label such as Ti1 counts that element's sites, in the structure's order.", "The formation energy is relative to ω-Ti (lower in r²SCAN than its usual form) and trigonal Se.", "r²SCAN can give a metal moments that are too large, or that the real one lacks, and can choose the wrong order."], "caution": "Some of these results are doubtful; see the notes after them.", "values": {"formation_energy_eV_per_atom": -1.194, "energy_above_hull_meV_per_atom": 62, "cohesive_energy_eV_per_atom": 4.83, "band_gap_eV": 0.0, "states_at_fermi_level_per_eV_per_atom": 0.3, "unenhanced_sommerfeld_coefficient_mJ_per_K2_per_mol_of_atoms": 0.72, "density_g_per_cm3": 5.85, "volume_Å3_per_atom": 17.89, "magnetic_order": "ferrimagnetic", "kind_of_order_is_decided_in_this_method": false, "net_moment_μB_per_formula_unit": 1.5, "dimensions_of_bonding": 3, "is_polar": true, "nearest_neighbours_Å": {"Ti–Se": 2.52}, "neighbours": {"Ti1, Ti3, Ti5, Ti6, Ti7, Ti10, Ti11, Ti12, Ti13, Ti16, Ti17, Ti18 and Ti20": "6 Se at 2.53 to 2.81 Å and 6 Ti at 2.94 to 3.55 Å [TiSe₆ octahedron, uneven bonds, angles 77 to 110°]", "Ti2, Ti15 and Ti19": "5 Se at 2.52 to 2.71 Å and 6 Ti at 2.93 to 3.49 Å", "Ti4 and Ti8": "5 Se at 2.55 to 2.74 Å and 5 Ti at 2.88 to 3.34 Å", "Ti9": "5 Se at 2.60 to 2.80 Å and 6 Ti (2 at 2.88 and 4 at 3.32 to 3.51 Å)", "Ti14": "6 Se at 2.53 to 2.80 Å and 6 Ti (2 at 2.93 to 2.95 and 4 at 3.31 to 3.47 Å) [TiSe₆ octahedron, uneven bonds, angles 78 to 110°]", "Se1, Se2, Se3, Se4, Se5, Se6, Se8, Se9, Se10, Se11, Se12, Se13, Se14, Se15, Se16, Se17, Se18 and Se19": "6 Ti at 2.52 to 2.81 Å", "Se7": "6 Ti at 2.53 to 2.75 Å"}, "lowest_mixture_of_other_formulas": [{"formula": "TiSe", "space_group": "P-6m2", "share_of_atoms": 0.769, "formation_energy_eV_per_atom": -1.281, "structure_is_by_analogy": true}, {"formula": "Ti5Se4", "space_group": "I4/m", "share_of_atoms": 0.231, "formation_energy_eV_per_atom": -1.177, "structure_is_from": "the Materials Project"}], "energy_above_that_mixture_meV_per_atom": 62}, "structure": {"cell": {"a": 7.345, "b": 9.318, "c": 11.341, "alpha": 95.3, "beta": 102.29, "gamma": 110.65}, "sites": [["Ti", "1a", 0, 0, 0], ["Ti", "1a", 0.0365, 0.5653, 0.5432], ["Ti", "1a", 0.0862, 0.8997, 0.6007], ["Ti", "1a", 0.1381, 0.4609, 0.1531], ["Ti", "1a", 0.1986, 0.8056, 0.2004], ["Ti", "1a", 0.2423, 0.3681, 0.7454], ["Ti", "1a", 0.2904, 0.6977, 0.8034], ["Ti", "1a", 0.3288, 0.2709, 0.3431], ["Ti", "1a", 0.3928, 0.5959, 0.3987], ["Ti", "1a", 0.4458, 0.1692, 0.9458], ["Ti", "1a", 0.4909, 0.4983, 0.0047], ["Ti", "1a", 0.5311, 0.0672, 0.5464], ["Ti", "1a", 0.5995, 0.4014, 0.6011], ["Ti", "1a", 0.6459, 0.9725, 0.1479], ["Ti", "1a", 0.6861, 0.3, 0.2026], ["Ti", "1a", 0.7324, 0.8653, 0.7471], ["Ti", "1a", 0.7978, 0.2023, 0.7982], ["Ti", "1a", 0.8439, 0.7717, 0.3445], ["Ti", "1a", 0.8838, 0.0977, 0.4029], ["Ti", "1a", 0.9346, 0.6659, 0.9486], ["Se", "1a", 0.0102, 0.9952, 0.2354], ["Se", "1a", 0.0755, 0.0897, 0.7994], ["Se", "1a", 0.1231, 0.4759, 0.915], ["Se", "1a", 0.2054, 0.7862, 0.4328], ["Se", "1a", 0.2519, 0.1808, 0.5428], ["Se", "1a", 0.2777, 0.8902, 0.9993], ["Se", "1a", 0.3216, 0.2738, 0.1127], ["Se", "1a", 0.4034, 0.5872, 0.6307], ["Se", "1a", 0.4563, 0.9784, 0.7468], ["Se", "1a", 0.4758, 0.69, 0.2004], ["Se", "1a", 0.5221, 0.0803, 0.3143], ["Se", "1a", 0.6101, 0.3917, 0.8349], ["Se", "1a", 0.6582, 0.7778, 0.9491], ["Se", "1a", 0.679, 0.487, 0.3977], ["Se", "1a", 0.7192, 0.8756, 0.5118], ["Se", "1a", 0.8137, 0.1932, 0.0366], ["Se", "1a", 0.8613, 0.5747, 0.151], ["Se", "1a", 0.8767, 0.289, 0.5952], ["Se", "1a", 0.9239, 0.6759, 0.7124]], "relaxed_in": "r²SCAN", "before_relaxation": {"source": "a calculated one from the Materials Project", "space_group": "P1", "cell": {"a": 7.349, "b": 9.273, "c": 11.324, "alpha": 94.49, "beta": 103.02, "gamma": 110.23}, "sites": [["Ti", "1a", 0, 0, 0], ["Ti", "1a", 0.0363, 0.5629, 0.542], ["Ti", "1a", 0.0877, 0.8991, 0.6001], ["Ti", "1a", 0.1356, 0.4649, 0.1472], ["Ti", "1a", 0.2001, 0.8027, 0.1996], ["Ti", "1a", 0.2426, 0.3679, 0.7444], ["Ti", "1a", 0.2887, 0.6968, 0.8017], ["Ti", "1a", 0.3319, 0.2676, 0.3443], ["Ti", "1a", 0.3963, 0.5965, 0.3977], ["Ti", "1a", 0.444, 0.1688, 0.944], ["Ti", "1a", 0.4897, 0.4979, 0.0033], ["Ti", "1a", 0.5296, 0.0653, 0.5446], ["Ti", "1a", 0.5985, 0.4002, 0.5977], ["Ti", "1a", 0.6439, 0.9708, 0.1448], ["Ti", "1a", 0.685, 0.3006, 0.2018], ["Ti", "1a", 0.731, 0.8647, 0.7441], ["Ti", "1a", 0.7984, 0.2019, 0.7982], ["Ti", "1a", 0.8427, 0.7697, 0.343], ["Ti", "1a", 0.8869, 0.0987, 0.4034], ["Ti", "1a", 0.9336, 0.6654, 0.9471], ["Se", "1a", 0.0121, 0.9958, 0.2359], ["Se", "1a", 0.0734, 0.0866, 0.7964], ["Se", "1a", 0.1193, 0.4728, 0.9117], ["Se", "1a", 0.2082, 0.7864, 0.4334], ["Se", "1a", 0.253, 0.1822, 0.5447], ["Se", "1a", 0.2754, 0.8876, 0.9964], ["Se", "1a", 0.319, 0.2733, 0.111], ["Se", "1a", 0.4055, 0.5887, 0.6311], ["Se", "1a", 0.4561, 0.9791, 0.7475], ["Se", "1a", 0.4752, 0.6875, 0.1967], ["Se", "1a", 0.5202, 0.0765, 0.3117], ["Se", "1a", 0.6118, 0.3938, 0.8341], ["Se", "1a", 0.6574, 0.7793, 0.9486], ["Se", "1a", 0.6789, 0.4844, 0.3945], ["Se", "1a", 0.7176, 0.8724, 0.5089], ["Se", "1a", 0.8132, 0.1947, 0.0364], ["Se", "1a", 0.8614, 0.577, 0.1515], ["Se", "1a", 0.8751, 0.2863, 0.5927], ["Se", "1a", 0.92, 0.6729, 0.7095]]}}, "notes_on_the_results": {"notes": ["Through its 5 to 6 Se, each Ti shares faces with 1 to 2 Ti, edges with 5 to 6 Ti, and corners with 12 Ti (Ti–Se–Ti 67 to 143°).", "No other structure of this formula was found to lie lower.", "The magnetic order is undecided, since the lowest states are too close to rank with confidence."]}, "run_times": {"relaxation_and_ground_state": ["The learned potential PET-MAD, first guess at the structure, which DFT may not use (39 atoms): 14 s on 4 vCPUs (Intel Xeon).", "r²SCAN single point, with its SCF unconverged (39 atoms, 18 k-points, spin-polarised): 28 min on 4 vCPUs (AMD EPYC 9R45).", "r²SCAN single point, with its SCF unconverged (39 atoms, 60 k-points, spin-polarised, light settings): 20 min on 16 vCPUs (AMD EPYC).", "r²SCAN single point (39 atoms, 18 k-points, spin-polarised): 26 min on 16 vCPUs (AMD EPYC).", "r²SCAN single point, 2 runs (spin-polarised, light settings): 5.2 min (39 atoms, 60 k-points) and 11 min (78 atoms, 30 k-points) on one H100 GPU.", "r²SCAN single point (39 atoms, 60 k-points, spin-polarised, light settings): 13 min on 32 vCPUs (AMD EPYC).", "r²SCAN relaxation, 3 runs (spin-polarised, 6 steps): from 3.3 min to 11 min (both of those: 39 atoms, 60 k-points) on 16 vCPUs (AMD EPYC), summing to 22 min.", "r²SCAN single point (39 atoms, 60 k-points, light settings): 2.5 min on 4 vCPUs (Intel Xeon 6975P-C).", "r²SCAN single point, 39 runs (spin-polarised): from 99 s (39 atoms, 60 k-points, light settings) to 41 min (78 atoms, 30 k-points, light settings) on 16 vCPUs, summing to 5.8 h.", "r²SCAN single point, 19 runs (spin-polarised, light settings): from 9 s (39 atoms, 60 k-points) to 54 s (78 atoms, 32 k-points) on one H100 GPU, summing to 5.7 min.", "r²SCAN single point with band energies (39 atoms, 144 k-points, bands at 214 k-points, spin-polarised): 14 min on 16 vCPUs (AMD EPYC).", "Together these used 124 vCPU-hours and 22 min of an H100."]}}